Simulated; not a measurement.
{"formula": "K2LiMnO4", "space_group": "C2/m", "property": "band gap", "method": {"name": "HSE06, without phonons or spin–orbit coupling", "program": "dft", "known_error": "In our tests on 44 magnetic insulators of 3d metals, HSE06 missed the measured gap, mostly an edge of absorption, by 0.7 eV on average, and was usually too wide."}, "notes": ["The least direct gap is taken within one spin.", "Excitations within a partly filled d shell can absorb light far below this gap.", "Coordinates of k are in the reciprocal axes of the conventional cell.", "The remaining notes are on the crystal's structure and ground state.", "r²SCAN+U can choose the wrong magnetic order, or give one to a crystal that really has none."], "caution": "The crystal's structure or ground state is in some doubt; see the notes after the results.", "structure": {"cell": {"a": 8.256, "b": 7.654, "c": 7.449, "beta": 90.48}, "sites": [["K", "4g", 0, 0.217, 0], ["K", "4i", 0.2997, 0, 0.3251], ["Li", "4h", 0, 0.1801, 0.5], ["Mn", "4i", 0.2855, 0, 0.7455], ["O", "4i", 0.0954, 0, 0.6564], ["O", "4i", 0.2768, 0, 0.9716], ["O", "8j", 0.115, 0.3208, 0.3276]], "relaxed_in": "r²SCAN+U (U = 1.7 eV on Mn)", "starting_structure": "a calculated one from the Open Quantum Materials Database"}, "values": {"band_gap_eV": 3.58, "gap_type": "indirect", "valence_top_at": "zone-boundary point k = (1, 0, 0)", "conduction_bottom_at": "zone-boundary point k = (0.5, 0.5, −0.5)", "least_direct_gap_eV": 3.66, "least_direct_gap_at": "zone-boundary point k = (0.5, 0.5, −0.5)", "sizes_of_the_largest_moments_within_atomic_spheres_μB": {"Mn": 1.56}}, "ground_state": {"method": "r²SCAN+U", "program": "dft", "energy_above_hull_meV_per_atom": 11, "band_gap_eV": 2.15, "magnetic_order": "ferromagnetic", "kind_of_order_is_decided_in_this_method": false}, "notes_on_the_results": {"notes": ["Both edges belong to the majority spin.", "The remaining notes are on the crystal's structure and ground state.", "The magnetic order is undecided, since the lowest states are too close to rank with confidence.", "The gap depends on the order: in r²SCAN+U and on the same k-points, another state, with opposed spins and no net moment, has a gap that is 0.06 eV wider."]}, "run_times": {"this_property": ["HSE06 single point with band energies (16 atoms, 32 k-points, bands at 1 k-point, spin-polarised): 43 s on 16 vCPUs (Intel Xeon)."]}}